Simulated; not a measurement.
{"formula": "V6AuAl", "space_group": "Pm-3", "property": "orbital make-up of the electronic states", "method": {"name": "r²SCAN, with Löwdin's projections of the states", "program": "our DFT code", "known_error": "In our tests on 61 crystals, our DFT code and VASP agreed within 0.05 eV on a centre and 1 point on a share nine times in ten, but another choice of orbitals often changes a share by 10 to 60% of itself, and typically moves a centre by 0.1 eV, or by 0.3 for an early metal's d and 0.7 for a metal's p."}, "notes": ["Our DFT code projects the states on free atoms' orbitals, made orthogonal by Löwdin's method, and our own script averages over energy, so counts and shares are approximate.", "A shell's centre is the mean energy of the middle 80% of its filled states, over all its element's atoms, and its marks are the means around their 10% and 90% points. Its count includes its share of the bonds, so a formally empty shell has one too.", "Energies are from the Fermi level, and states are counted down to −12 eV, or −17 for V 3d and Al 3p. A shell may have gaps between its marks, so its centre is a mean and needn't be a level. Weight in a distant band can pull a mark far out, and the centre too.", "Densities of states are of both spins, and are converged to about 5%, except beside narrow peaks and in dips. Those at the Fermi level are averaged over about 0.1 eV, so beside a steep edge they take in its tail.", "The rest of the states lies in shells that aren't named, such as most elements' outer s, or in no orbital, as between the atoms. Most metals' empty p shells aren't projected on, so their neighbours' counts and shares take in part of that weight.", "These states are calculated without spin–orbit coupling, which would split Au 5d.", "The remaining notes are on the crystal's structure and ground state.", "r²SCAN can give a metal moments that are too large, or that the real one lacks, and can choose the wrong order."], "caution": "The crystal's structure or ground state is in some doubt; see the notes after the results.", "values": {"filled_shells": {"V 3d": {"electrons_per_atom": 4.0, "centre_eV": -1.5, "lower_mark_eV": -3.8, "upper_mark_eV": -0.3}, "Au 5d": {"electrons_per_atom": 9.4, "centre_eV": -6.02, "lower_mark_eV": -6.3, "upper_mark_eV": -4.8}, "Al 3p": {"electrons_per_atom": 2.7, "centre_eV": -2.78, "lower_mark_eV": -4.9, "upper_mark_eV": -1.0}}, "states_at_the_fermi_level_per_eV_per_atom": 1.2, "mean_states_per_eV_per_atom_in_ranges_from_the_fermi_level": {"−1.5 to 0 eV": 1.25, "−0.3 to 0 eV": 1.06, "0 to 0.3 eV": 1.15, "0 to 1.5 eV": 0.88}, "shares_at_the_fermi_level_percent": {"V 3d": 86, "Au 5d": 3, "Al 3p": 3, "the rest": 8}, "states_at_the_fermi_level_per_eV_per_atom_of_its_element": {"V 3d": 1.38, "Au 5d": 0.25, "Al 3p": 0.25}}, "structure": {"cell": {"a": 4.85}, "sites": [["V", "6f", 0.2521, 0, 0.5], ["Au", "1a", 0, 0, 0], ["Al", "1b", 0.5, 0.5, 0.5]], "relaxed_in": "r²SCAN", "starting_structure": "a calculated one from the Open Quantum Materials Database"}, "ground_state": {"method": "r²SCAN", "program": "our DFT code", "energy_above_hull_meV_per_atom": 39, "magnetic_order": "antiferromagnetic"}, "notes_on_the_results": {"notes": ["Within 1.5 eV of the Fermi level the density of states, per eV and atom and averaged over about 0.1 eV, is highest (1.84) at −1.20 eV. It stays above half of that from −2.12 to −0.73 eV, which reaches beyond those 1.5 eV. Within 1.5 eV of the Fermi level it is lowest (0.49) at +0.85 eV.", "The remaining notes are on the crystal's structure and ground state.", "In its magnetic order, a distortion strains the crystal by up to 1.0% and shifts atoms by up to 0.03 Å, which is averaged out in the structure that is given."]}, "run_times": {"this_property": ["Our DFT code, r²SCAN single point with density of states (8 atoms, 8×8×8 k-mesh, 14×14×14 k-mesh for the density of states, spin-polarised): 1.7 min on 16 vCPUs (AMD EPYC)."]}}